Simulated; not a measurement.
{"formula": "Pd12GeBi3", "space_group": "P4/mmm", "property": "orbital make-up of the electronic states", "method": {"name": "r²SCAN, with Löwdin's projections of the states", "program": "our DFT code", "known_error": "In our tests on 61 crystals, our DFT code and VASP agreed within 0.05 eV on a centre and 1 point on a share nine times in ten, but another choice of orbitals often changes a share by 10 to 60% of itself, and typically moves a centre by 0.1 eV, or by 0.3 for an early metal's d and 0.7 for a metal's p."}, "notes": ["Our DFT code projects the states on free atoms' orbitals, made orthogonal by Löwdin's method, and our own script averages over energy, so counts and shares are approximate.", "A shell's centre is the mean energy of the middle 80% of its filled states, over all its element's atoms, and its marks are the means around their 10% and 90% points. Its count includes its share of the bonds, so a formally empty shell has one too.", "Energies are from the Fermi level, and states are counted down to −12 eV, or −17 for Ge 4s, Ge 4p, Bi 6s and Bi 6p. A shell may have gaps between its marks, so its centre is a mean and needn't be a level. Weight in a distant band can pull a mark far out, and the centre too.", "Densities of states are of both spins, and are converged to about 5%, except beside narrow peaks and in dips. Those at the Fermi level are averaged over about 0.1 eV, so beside a steep edge they take in its tail.", "The rest of the states lies in shells that aren't named, such as most elements' outer s, or in no orbital, as between the atoms. Most metals' empty p shells aren't projected on, so their neighbours' counts and shares take in part of that weight.", "These states are calculated without spin–orbit coupling, which would split Bi 6p."], "structure": {"cell": {"a": 4.068, "c": 16.098}, "sites": [["Pd", "1a", 0, 0, 0], ["Pd", "1b", 0, 0, 0.5], ["Pd", "2g", 0, 0, 0.2423], ["Pd", "4i", 0, 0.5, 0.112], ["Pd", "4i", 0, 0.5, 0.3715], ["Ge", "1c", 0.5, 0.5, 0], ["Bi", "1d", 0.5, 0.5, 0.5], ["Bi", "2h", 0.5, 0.5, 0.242]], "relaxed_in": "r²SCAN", "starting_structure": "a calculated one from the Alexandria database"}, "values": {"filled_shells": {"Pd 4d": {"electrons_per_atom": 9.3, "centre_eV": -3.01, "lower_mark_eV": -4.9, "upper_mark_eV": -1.3}, "Ge 4s": {"electrons_per_atom": 1.5, "centre_eV": -8.98, "lower_mark_eV": -10.5, "upper_mark_eV": -1.6}, "Ge 4p": {"electrons_per_atom": 2.5, "centre_eV": -4.7, "lower_mark_eV": -6.2, "upper_mark_eV": -1.7}, "Bi 6s": {"electrons_per_atom": 1.7, "centre_eV": -11.52, "lower_mark_eV": -12.8, "upper_mark_eV": -2.8}, "Bi 6p": {"electrons_per_atom": 3.0, "centre_eV": -4.74, "lower_mark_eV": -6.3, "upper_mark_eV": -1.3}}, "states_at_the_fermi_level_per_eV_per_atom": 0.69, "mean_states_per_eV_per_atom_in_ranges_from_the_fermi_level": {"−1.5 to 0 eV": 0.65, "−0.3 to 0 eV": 0.4, "0 to 0.3 eV": 0.79, "0 to 1.5 eV": 0.47}, "shares_at_the_fermi_level_percent": {"Pd 4d": 56, "Bi 6p": 27, "Ge 4p": 4, "Bi 6s": 2, "the rest": 11}, "states_at_the_fermi_level_per_eV_per_atom_of_its_element": {"Pd 4d": 0.52, "Ge 4s": 0.05, "Ge 4p": 0.39, "Bi 6s": 0.056, "Bi 6p": 1.02}}, "ground_state": {"method": "r²SCAN", "program": "our DFT code", "energy_above_hull_meV_per_atom": 48, "magnetic_order": "none"}, "notes_on_the_results": {"notes": ["Within 1.5 eV of the Fermi level the density of states, per eV and atom and averaged over about 0.1 eV, is highest (1.45) at the lower end of that range. Within 1.5 eV of the Fermi level it is lowest (0.21) at −0.40 eV."]}, "run_times": {"this_property": ["Our DFT code, r²SCAN single point with density of states (16 atoms, 243 k-points, 1,024-point k-mesh for the density of states): 43 s on 16 vCPUs (Intel Xeon)."]}}